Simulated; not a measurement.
{"formula": "CdZn3Te4", "space_group": "P-43m", "property": "point defect", "of": {"defect": "Zn vacancy"}, "method": {"name": "HSE06 supercell at one k-point, with the atoms held where r²SCAN+rVV10 left them after a search in PBEsol, and corrected for its size", "program": "VASP 6.6.1, with our DFT code for the band gap and the permittivities, and pydefect 0.10.1 for the correction", "known_error": "This sort of defect wasn't checked systematically, but donors' levels deeper than 0.1 eV were 0.3 eV from measured ones on average, and anion vacancies' 0.5 eV; it binds localised holes less deeply than our study in r²SCAN, by up to 2 eV in the widest gaps."}, "notes": ["Charges from +4 to −2 were calculated, in a supercell of 48 atoms whose images lie 10.7 Å apart. There, at one mean-value k-point, away from Γ, VASP relaxed 33 defect structures with PBEsol, and then, with r²SCAN+rVV10, the best at each charge that the defect held. A relaxation stops, often at its first step in the second functional, once it is predicted to gain under 4 meV more in the first or 8 meV in the second, and that gain is counted. One that runs out of steps may have up to 50 meV left. The size correction (after Kumagai and Oba) uses a static permittivity of 10.5.", "The remaining notes are on the crystal's structure and ground state.", "The gap in r²SCAN+rVV10 is typically 20 to 30% too narrow, by our tests.", "With spin–orbit coupling a gap in r²SCAN+rVV10 is usually too narrow, so it needn't be nearer the real one than the gap without."], "caution": "Some of these results are doubtful; see the notes after them.", "structure": {"cell": {"a": 6.192}, "sites": [["Cd", "1a", 0, 0, 0], ["Zn", "3c", 0, 0.5, 0.5], ["Te", "4e", 0.2598, 0.2598, 0.2598]], "relaxed_in": "r²SCAN+rVV10", "starting_structure": "an ordered model of a disordered alloy, made by putting other elements into a structure from the Materials Project or the Crystallography Open Database and relaxing it with the learned potential PET-OMat"}, "values": {"host_band_gap_eV": 2.04, "stable_charges": [2, 0, -1, -2], "transition_levels": [{"charges": "+2/0", "above_valence_band_eV": 0.03, "below_conduction_band_eV": 2.01}, {"charges": "0/-1", "above_valence_band_eV": 0.3, "below_conduction_band_eV": 1.74}, {"charges": "-1/-2", "above_valence_band_eV": 0.48, "below_conduction_band_eV": 1.56}]}, "ground_state": {"method": "r²SCAN+rVV10", "program": "our DFT code", "energy_above_hull_meV_per_atom": 11, "magnetic_order": "none"}, "notes_on_the_results": {"notes": ["VASP then ran HSE06 on six of the defect's structures and on the perfect cell, with the atoms held. Those are the states that were stable in r²SCAN or might become so. The valence-band top is the perfect cell's highest level, moved by r²SCAN's step from its k-point to the true top, and the gap of 2.0 eV is HSE06's by our DFT code. These values leave out spin–orbit coupling, which narrows the ground state's gap by 0.27 eV.", "A hybrid can put a charge's structures and spins in another order than r²SCAN+rVV10 does, and tends to favour bonds between anions. So any other one that r²SCAN+rVV10 had relaxed was to be repeated too, if by r²SCAN+rVV10's differences of energy it would come within 0.2 eV of being stable in HSE06, within 0.5 eV at a charge that HSE06 hadn't yet run, or within 0.8 eV where it has more such bonds than r²SCAN+rVV10's choice. That added four runs, at a charge of +3, +2 and 0. For the charge of 0, a state with one more such bond and no unpaired electron lies 0.06 eV below the first one that HSE06 ran, and takes its place. r²SCAN+rVV10 had put it about as low as its own choice.", "As the Fermi level rises through the gap, the defect's charge goes from +2 to 0, then −1, then −2. (+2/0) lies 0.03 eV above the valence-band top and 2.01 eV below the conduction-band bottom. It takes more than one electron at once (negative U), and there the charge +1 lies 0.18 eV higher. (0/−1) lies 0.30 eV above the valence-band top and 1.74 eV below the conduction-band bottom. (−1/−2) lies 0.48 eV above the valence-band top and 1.56 eV below the conduction-band bottom.", "Counting from the valence-band top, the study from r²SCAN+rVV10's energies, in the same gap, has (0/−1) not settled; (−1/−2) at 0.59 eV. That study's energy at a charge of −1 isn't plain r²SCAN's, whose self-interaction tends to spread a carrier. The trapped hole's energy is taken from its orbital, as calculated in the same structure without that carrier.", "At a charge of −2, its 4 nearest Te (at first 2.65 Å away) move about 0.15 Å inwards. At a charge of −1, with one unpaired electron and 68% of the atoms' spin on four Te, its 4 nearest Te (at first 2.65 Å away) move about 0.15 Å inwards. At a charge of 0, its 4 nearest Te (at first 2.65 Å away) move by 0.1 to 0.6 Å inwards, and two Te have formed a bond of 2.85 Å. At a charge of +2, one Te atom nearby moves 2.2 Å, into the empty site, and then has 2 Te at 2.79 Å and 1 Cd at 3.07 Å.", "With self-interaction taken out, the study in r²SCAN traps a hole 0.59 eV from the valence-band top, at a charge of −1. Methods can differ by half an eV or more on such a carrier, even on one structure.", "At a charge of 0 or above, the vacancy's holes can bond the anions around it in many ways. So further starting structures brought those anions together, or moved one towards the empty site. The most promising new structures, if any, were also relaxed in r²SCAN+rVV10, and count where it finds them clearly lower. A still lower one isn't ruled out. That near the valence-band top, and at so high a charge, (+2/0) may not lie in the gap at all, given the error of the correction for the cell's size.", "At a charge of +2 it has in effect become Te on Zn's site beside a vacancy of Te. No barrier to that change was calculated, so a plain vacancy may persist, with other levels. Only the nearest neighbours are listed, so longer bonds may be left out.", "The charge −1 is stable by only 0.09 eV, which is within this method's error, so it may not be stable at all."]}, "run_times": {"this_property": ["Our DFT code, r²SCAN single point, 2 runs (8 atoms): 6 s (54 k-points) and 10 s (256 k-points) on 4 vCPUs (AMD EPYC).", "Our DFT code, r²SCAN single point with band energies, 3 runs (8 atoms): from 6 s (5×5×5 k-mesh, bands at 4 k-points) to 10 s (54 k-points, bands at 19 k-points) on 4 vCPUs (AMD EPYC), summing to 25 s.", "Our DFT code, HSE06 single point with band energies (8 atoms, 54 k-points, bands at 1 k-point): 18 s on 16 vCPUs (AMD EPYC).", "Our DFT code, r²SCAN DFPT Γ-point phonons, permittivity and Born charges with their ground state (8 atoms, 54 k-points, 6×6×6 k-mesh for the density and further k-points of its own for the field's response): 75 s on 4 vCPUs (AMD EPYC).", "pydefect, finite-size charge corrections, 47 runs: 1 to 3 s each on 4 vCPUs (AMD EPYC), summing to 1.9 min.", "Its runs, timed or not, include those on the perfect crystal, and the semilocal search for the defect's structures."]}}